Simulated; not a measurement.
{"formula": "CdGa4Sb4S", "space_group": "R3m", "property": "lattice thermal conductivity", "of": {"temperature_K": 300}, "method": {"name": "the phonons' Boltzmann equation with three-phonon, four-phonon and isotope scattering, and wave-like tunnelling between branches, on forces from r²SCAN+rVV10", "program": "The DFT code, phono3py 4.13 and FourPhonon 1.3, with our own scripts for the force constants", "known_error": "In our test of r²SCAN near 300 K on 44 crystals that are bonded in three dimensions, it lay typically 13% above single crystals' measured values and 50% above polycrystals', and one in ten was off by a factor of 2."}, "notes": ["The crystal is taken as perfectly ordered, and any mixing of its elements on one kind of site, as in a solid solution, would usually lower the conductivity, and greatly if their masses differ widely.", "The conductivity is a mean over directions, for the perfect lattice as it is at 0 K, whether or not that survives to this temperature.", "The force constants were fitted to the forces in 142 randomly displaced supercells, with Born charges found by perturbation theory with r²SCAN.", "The strongest bonds set the cubic forces' share, which says little of a loosely held atom.", "The carriers' medians are weighted by the heat that each mode carries, and that of the free path needn't be the product of the other two. These medians follow whichever modes still carry the heat, so more scattering can raise them.", "Branches are counted from the lowest at each wavevector.", "The phonons' mesh has 867 wavevectors, and a listed mode's share of the heat is that of all its equivalent wavevectors together. The modes nearest Γ also stand for the longer waves that the mesh misses, so their shares, and those of the lowest frequencies, depend on the mesh. The four-phonon rates are sampled at random, so the lifetime and share of a mode that is scattered mostly that way can be far off.", "Tunnelling between branches is in the conductivity, and is left out of the shares of the heat and of the medians.", "The grains' walls are taken to scatter every phonon. The values by axis within one grain have the bulk crystal's tunnelling.", "An element's sites are numbered in the order in which the structure lists them.", "Wavevectors q are in the reciprocal axes of the conventional cell.", "The values leave out spin–orbit coupling.", "The remaining notes are on the crystal's structure and ground state.", "The ground state's two gaps alone don't show whether spin–orbit coupling has inverted the bands.", "With spin–orbit coupling a gap in r²SCAN+rVV10 is usually too narrow, unless the bands are inverted, so it needn't be nearer the real one than the gap without."], "caution": "The crystal's structure or ground state is in some doubt; see the notes after the results.", "structure": {"cell": {"a": 4.289, "c": 52.38}, "sites": [["Cd", "3a", 0, 0, 0], ["Ga", "3a", 0, 0, 0.1961], ["Ga", "3a", 0, 0, 0.3946], ["Ga", "3a", 0, 0, 0.5969], ["Ga", "3a", 0, 0, 0.7952], ["Sb", "3a", 0, 0, 0.1455], ["Sb", "3a", 0, 0, 0.5463], ["Sb", "3a", 0, 0, 0.7446], ["Sb", "3a", 0, 0, 0.9471], ["S", "3a", 0, 0, 0.3504]], "relaxed_in": "r²SCAN+rVV10", "starting_structure": "a calculated one, made by putting other elements into a structure from the Materials Project or the Crystallography Open Database and relaxing it with the learned potential PET-OMat"}, "values": {"conductivity_W_per_m_K": 13, "conductivity_by_axis_W_per_m_K": {"a": 14, "b": 14, "c": 9.5}, "isotopically_pure_conductivity_W_per_m_K": 13, "conductivity_in_100_nm_grains_W_per_m_K": 5.4, "conductivity_by_axis_within_one_100_nm_grain_W_per_m_K": {"a": 6.6, "b": 6.6, "c": 3.1}, "frequency_below_which_heat_is_carried_in_100_nm_grains_cm-1": {"50%": 58, "90%": 109}, "percent_of_heat_by_the_lowest_three_branches_in_100_nm_grains": 31, "lattice_thermal_diffusivity_mm2_per_s": 9.0, "isochoric_heat_capacity_MJ_per_m3_K": 1.41, "heat_carriers": {"median_free_path_nm": 150, "median_speed_km_per_s": 2.1, "median_lifetime_ps": 71, "percent_of_heat_capacity_that_carries_half_the_heat": 1.2}, "frequency_below_which_heat_is_carried_cm-1": {"50%": 36, "90%": 83}, "percent_of_heat_by_frequency_cm-1": {"0 to 20": 13, "20 to 40": 41, "40 to 60": 21, "60 to 80": 15, "80 to 100": 4, "100 to 120": 3, "over 120": 4}, "percent_of_heat_by_branch": {"1": 20, "2": 21, "3": 12, "4": 5, "5": 8, "6": 4, "7 to 30": 29}, "modes_that_carry_the_most_heat": [{"branch": 3, "at": "q = (1/17, 0, 0)", "equivalent_wavevectors": 6, "frequency_cm-1": 23, "speed_km_per_s": 4.4, "lifetime_ps": 260, "percent_of_heat": 6.5}, {"branch": 1, "at": "q = (1/17, 0, 0)", "equivalent_wavevectors": 6, "frequency_cm-1": 11, "speed_km_per_s": 2.2, "lifetime_ps": 620, "percent_of_heat": 3.8}, {"branch": 2, "at": "q = (1/17, 0, 0)", "equivalent_wavevectors": 6, "frequency_cm-1": 12, "speed_km_per_s": 2.4, "lifetime_ps": 530, "percent_of_heat": 3.8}, {"branch": 2, "at": "q = (1/17, 0, 1)", "equivalent_wavevectors": 6, "frequency_cm-1": 20, "speed_km_per_s": 2.4, "lifetime_ps": 300, "percent_of_heat": 2.4}, {"branch": 5, "at": "q = (0, 0, 1)", "equivalent_wavevectors": 2, "frequency_cm-1": 29, "speed_km_per_s": 4.5, "lifetime_ps": 180, "percent_of_heat": 2.3}, {"branch": 5, "at": "q = (0, 1/17, 1)", "equivalent_wavevectors": 6, "frequency_cm-1": 35, "speed_km_per_s": 3.7, "lifetime_ps": 120, "percent_of_heat": 2.3}, {"branch": 2, "at": "q = (0, 1/17, 1)", "equivalent_wavevectors": 6, "frequency_cm-1": 22, "speed_km_per_s": 2.6, "lifetime_ps": 230, "percent_of_heat": 2.1}, {"branch": 1, "at": "q = (1/17, 1/17, 1)", "equivalent_wavevectors": 12, "frequency_cm-1": 25, "speed_km_per_s": 2.4, "lifetime_ps": 160, "percent_of_heat": 1.9}], "heat_capacity_weighted_anharmonic_linewidth_percent_of_frequency": 0.8, "cubic_forces_at_classical_thermal_displacements_percent_of_harmonic": 18, "four_phonon_percent_of_heat_carrying_phonons_scattering": 17, "tunnelling_percent_of_conductivity": 1}, "ground_state": {"method": "r²SCAN+rVV10", "program": "dft", "energy_above_hull_meV_per_atom": 8, "magnetic_order": "none"}, "notes_on_the_results": {"notes": ["The conductivity would be 22% higher without four-phonon scattering, and 1% lower in the relaxation-time approximation.", "Our own correction for the longest sound waves, which phono3py's mesh samples poorly, gives 12% of the conductivity.", "By the fitted force constants, the lowest optical mode at Γ is 30 cm⁻¹, moving the atoms mostly perpendicular to c, with 51% of its kinetic energy on Sb (21% on Sb4 and 18% on Sb3), 31% on Ga (13% on Ga3 and 11% on Ga2) and 15% on Cd; and the lowest mode of the waves that double the cell, at q = (0, 0, 3/2), is 17 cm⁻¹, moving the atoms mostly perpendicular to c, with 61% of its kinetic energy on Sb (20% on Sb1 and 18% on Sb2) and 35% on Ga (11% on Ga4 and 10% on Ga1). Under 40 cm⁻¹ the fit can be off by tens of cm⁻¹, and can hide a weak instability.", "A separate calculation of its harmonic spectrum, by frozen waves, found no imaginary mode at its own wavevectors.", "The remaining notes are on the crystal's structure and ground state.", "In r²SCAN+rVV10, a gap as narrow as this crystal's is often half the real one, or less."]}, "run_times": {"this_property": ["Drawing of randomly displaced supercells: 1 s on 4 vCPUs (Intel Xeon).", "r²SCAN+rVV10 single point, 146 runs: from 21 s (30 atoms, 36 k-points) to 91 s (50 atoms, 24 k-points) on 16 vCPUs (AMD EPYC), summing to 1.7 h.", "r²SCAN DFPT permittivity and Born charges with their ground state (10 atoms, 169 k-points, 800-point k-mesh for the density and further k-points of its own for the field's response): 6.0 min on 16 vCPUs (AMD EPYC).", "phono3py and FourPhonon, phonon Boltzmann transport with three-phonon scattering and randomly sampled four-phonon processes, after a fit of force constants to given forces (10 atoms, 867 three-phonon q-points): 3.3 min on 16 vCPUs (AMD EPYC).", "Together these used 30 vCPU-hours."]}}